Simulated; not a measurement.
{"formula": "Rb6IBr2Cl3", "space_group": "C2/m", "property": "spin–orbit splittings at the band edges", "method": {"name": "r²SCAN with spin–orbit coupling", "program": "dft", "known_error": "In our tests on 11 semiconductors with no atom heavier than tellurium, r²SCAN's split-off energies were typically 5% under the measured ones (in Carrier and Wei, arXiv:cond-mat/0403409), while its gaps are usually too narrow, and its spin splittings have had only one test against measurement (Sakano et al., arXiv:1205.3005)."}, "notes": ["The bands, and so the gap, were made self-consistent with spin–orbit coupling, with no atom moved.", "The crystal has an inversion, which with time reversal keeps every level twofold, so no band's spins are split.", "The remaining notes are on the crystal's structure and ground state.", "The gap of a halide in r²SCAN+rVV10 is typically 25 to 35% too narrow, by our tests.", "With spin–orbit coupling a gap in r²SCAN+rVV10 is usually too narrow, so it needn't be nearer the real one than the gap without."], "caution": "Some of these results are doubtful; see the notes after them.", "values": {"r²SCAN_gap_without_the_coupling_eV": 4.52, "r²SCAN_gap_with_the_coupling_eV": 4.33, "valence_top_at": "Γ", "conduction_bottom_at": "Γ", "valence_spin_splitting_meV": 0, "valence_spin_splitting_coefficient_α_eV_Å": 0, "conduction_spin_splitting_meV": 0, "conduction_spin_splitting_coefficient_α_eV_Å": 0}, "structure": {"cell": {"a": 20.884, "b": 4.787, "c": 9.59, "beta": 103.4}, "sites": [["Rb", "4i", 0.1643, 0, 0.5891], ["Rb", "4i", 0.1741, 0, 0.0794], ["Rb", "4i", 0.4977, 0, 0.2704], ["I", "2a", 0, 0, 0], ["Br", "4i", 0.3326, 0, 0.6656], ["Cl", "2c", 0, 0, 0.5], ["Cl", "4i", 0.3346, 0, 0.1691]], "relaxed_in": "r²SCAN+rVV10", "starting_structure": "a calculated one from the Alexandria database"}, "ground_state": {"method": "r²SCAN+rVV10", "program": "dft", "energy_above_hull_meV_per_atom": 14, "magnetic_order": "none"}, "notes_on_the_results": {"notes": ["Without the coupling, the valence edge at Γ has three levels within 367 meV. With it, the second pair of levels there lies 272 meV lower than the first, and the third 705 meV lower. The closest fit to one threefold level has a split-off energy of 510 meV. That doesn't count as a value, since levels so far apart may be unrelated, and fit by chance.", "Without the coupling, the conduction edge isn't a threefold level that lies clear of the other bands, so it gets no split-off energy."]}, "run_times": {"this_property": ["r²SCAN single point, 2 runs (12 atoms): 17 s (24 k-points) and 43 s (96 k-points) on 4 vCPUs (Intel Xeon).", "r²SCAN single point with band energies (12 atoms, 24 k-points, bands at 74 k-points): 17 s on 16 vCPUs (Intel Xeon).", "r²SCAN single point with band energies (12 atoms, 24 k-points, bands at 5 k-points): 11 s on 4 vCPUs (Intel Xeon).", "r²SCAN+SOC single point with band energies (12 atoms, 24 k-points, with a search for the band edges over many further k-points): 23 s on 16 vCPUs (Intel Xeon).", "Together these used 15 vCPU-minutes."]}}